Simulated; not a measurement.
{"series": "dissociative adsorption, as the site's atoms change (reaction: SiH₃CH₃(g) → SiH₂CH₃* + H*; crystal: Si₀.₇₅Ge₀.₂₅; face: (001)-2×1; cover of the other sites: none; site: the two atoms of one dimer; strain: that of growth on Si)", "what_changes": "the site's atoms", "about": "These values are gathered from the members' own records, and the series may have further members that aren't given here. A pair of members is compared in the methods that have both. The methods disagree on it if two put it in opposite orders, each by more than any stated margin, and it's otherwise too close to tell if one is within that margin. Signs are counted likewise. A percentage is null where the mean size is within the margin. Agreement between methods doesn't show that they're right.", "quantities": [{"quantity": "the barrier from the lowest earlier minimum on the surface to the saddle, in eV", "methods_and_checks": ["Plane-wave PAW DFT on slabs in the DFT code, with no zero-point terms. A learned potential proposed the structures, r²SCAN+rVV10 converged them, and any other method is a single point on those. This sort of step missed our check against measurements. Against 3 measured activation energies of hydrides' and HCl's sticking on Si(001) and Ge(001), with zero-point terms added and the lowest of our mechanisms for each, r²SCAN+rVV10 was off by 0.33 eV on average (98% of their mean size), and too low in each. On the same structures the error was 0.26 eV (77%) in HSE06-D3(BJ), 0.21 eV (62%) in rev-vdW-DF2, 0.19 eV (57%) in RPBE. An apparent activation energy of sticking is only a rough measure of the saddle's energy from the gas. RPBE has no dispersion term, so can put a state that dispersion binds, as it does a large adsorbed molecule, far too high. The methods' agreement is therefore also counted without it."], "members": [{"member": "at the two atoms of one dimer (bare Ge and bare Ge)", "r²SCAN+rVV10": 0.63, "HSE06-D3(BJ)": 0.72, "rev-vdW-DF2": 0.75, "RPBE": 0.63}, {"member": "at the two atoms of one dimer (bare Si and bare Ge)", "r²SCAN+rVV10": 0.47, "HSE06-D3(BJ)": 0.56, "rev-vdW-DF2": 0.56, "RPBE": 0.4}, {"member": "at the two atoms of one dimer (bare Si and bare Si)", "r²SCAN+rVV10": 0.41, "HSE06-D3(BJ)": 0.46, "rev-vdW-DF2": 0.47, "RPBE": 0.28}], "agreement": {"margin": 0.03, "all methods but RPBE": {"on_each_member's_sign": {"agree": 3, "disagree": 0}, "on_each_pair's_order": {"agree": 3, "disagree": 0}}, "all methods": {"on_each_member's_sign": {"agree": 3, "disagree": 0}, "on_each_pair's_order": {"agree": 3, "disagree": 0}}, "HSE06-D3(BJ) against r²SCAN+rVV10": {"on_each_member's_sign": {"agree": 3, "disagree": 0}, "on_each_pair's_order": {"agree": 3, "disagree": 0}, "mean_difference": 0.0767, "mean_absolute_difference_as_percent_of_the_mean_size": 15.2, "mean_absolute_difference_in_changes_between_members_as_percent_of_their_mean_size": 18.2}, "rev-vdW-DF2 against r²SCAN+rVV10": {"on_each_member's_sign": {"agree": 3, "disagree": 0}, "on_each_pair's_order": {"agree": 3, "disagree": 0}, "mean_difference": 0.09, "mean_absolute_difference_as_percent_of_the_mean_size": 17.9, "mean_absolute_difference_in_changes_between_members_as_percent_of_their_mean_size": 27.3}, "RPBE against r²SCAN+rVV10": {"on_each_member's_sign": {"agree": 3, "disagree": 0}, "on_each_pair's_order": {"agree": 3, "disagree": 0}, "mean_difference": -0.0667, "mean_absolute_difference_as_percent_of_the_mean_size": 13.2, "mean_absolute_difference_in_changes_between_members_as_percent_of_their_mean_size": 59.1}}}, {"quantity": "the largest rise on the whole way from the reactants to the products, any desorption included, in eV", "methods_and_checks": ["Plane-wave PAW DFT on slabs in the DFT code, with no zero-point terms. A learned potential proposed the structures, r²SCAN+rVV10 converged them, and any other method is a single point on those. This sort of step missed our check against measurements. Against 3 measured activation energies of hydrides' and HCl's sticking on Si(001) and Ge(001), with zero-point terms added and the lowest of our mechanisms for each, r²SCAN+rVV10 was off by 0.33 eV on average (98% of their mean size), and too low in each. On the same structures the error was 0.26 eV (77%) in HSE06-D3(BJ), 0.21 eV (62%) in rev-vdW-DF2, 0.19 eV (57%) in RPBE. An apparent activation energy of sticking is only a rough measure of the saddle's energy from the gas. RPBE has no dispersion term, so can put a state that dispersion binds, as it does a large adsorbed molecule, far too high. The methods' agreement is therefore also counted without it."], "members": [{"member": "at the two atoms of one dimer (bare Ge and bare Ge)", "r²SCAN+rVV10": 0.63, "HSE06-D3(BJ)": 0.72, "rev-vdW-DF2": 0.75, "RPBE": 0.76}, {"member": "at the two atoms of one dimer (bare Si and bare Ge)", "r²SCAN+rVV10": 0.47, "HSE06-D3(BJ)": 0.56, "rev-vdW-DF2": 0.56, "RPBE": 0.47}, {"member": "at the two atoms of one dimer (bare Si and bare Si)", "r²SCAN+rVV10": 0.41, "HSE06-D3(BJ)": 0.46, "rev-vdW-DF2": 0.47, "RPBE": 0.35}], "agreement": {"margin": 0.03, "all methods but RPBE": {"on_each_member's_sign": {"agree": 3, "disagree": 0}, "on_each_pair's_order": {"agree": 3, "disagree": 0}}, "all methods": {"on_each_member's_sign": {"agree": 3, "disagree": 0}, "on_each_pair's_order": {"agree": 3, "disagree": 0}}, "HSE06-D3(BJ) against r²SCAN+rVV10": {"on_each_member's_sign": {"agree": 3, "disagree": 0}, "on_each_pair's_order": {"agree": 3, "disagree": 0}, "mean_difference": 0.0767, "mean_absolute_difference_as_percent_of_the_mean_size": 15.2, "mean_absolute_difference_in_changes_between_members_as_percent_of_their_mean_size": 18.2}, "rev-vdW-DF2 against r²SCAN+rVV10": {"on_each_member's_sign": {"agree": 3, "disagree": 0}, "on_each_pair's_order": {"agree": 3, "disagree": 0}, "mean_difference": 0.09, "mean_absolute_difference_as_percent_of_the_mean_size": 17.9, "mean_absolute_difference_in_changes_between_members_as_percent_of_their_mean_size": 27.3}, "RPBE against r²SCAN+rVV10": {"on_each_member's_sign": {"agree": 3, "disagree": 0}, "on_each_pair's_order": {"agree": 3, "disagree": 0}, "mean_difference": 0.0233, "mean_absolute_difference_as_percent_of_the_mean_size": 12.6, "mean_absolute_difference_in_changes_between_members_as_percent_of_their_mean_size": 86.4}}}, {"quantity": "the saddle's energy from the gas, in eV", "methods_and_checks": ["Plane-wave PAW DFT on slabs in the DFT code, with no zero-point terms. A learned potential proposed the structures, r²SCAN+rVV10 converged them, and any other method is a single point on those. This sort of step missed our check against measurements. Against 3 measured activation energies of hydrides' and HCl's sticking on Si(001) and Ge(001), with zero-point terms added and the lowest of our mechanisms for each, r²SCAN+rVV10 was off by 0.33 eV on average (98% of their mean size), and too low in each. On the same structures the error was 0.26 eV (77%) in HSE06-D3(BJ), 0.21 eV (62%) in rev-vdW-DF2, 0.19 eV (57%) in RPBE. An apparent activation energy of sticking is only a rough measure of the saddle's energy from the gas. RPBE has no dispersion term, so can put a state that dispersion binds, as it does a large adsorbed molecule, far too high. The methods' agreement is therefore also counted without it."], "members": [{"member": "at the two atoms of one dimer (bare Ge and bare Ge)", "r²SCAN+rVV10": 0.08, "HSE06-D3(BJ)": 0.05, "rev-vdW-DF2": 0.27, "RPBE": 0.76}, {"member": "at the two atoms of one dimer (bare Si and bare Ge)", "r²SCAN+rVV10": -0.18, "HSE06-D3(BJ)": -0.22, "rev-vdW-DF2": -0.01, "RPBE": 0.47}, {"member": "at the two atoms of one dimer (bare Si and bare Si)", "r²SCAN+rVV10": -0.26, "HSE06-D3(BJ)": -0.33, "rev-vdW-DF2": -0.11, "RPBE": 0.35}], "agreement": {"margin": 0.03, "all methods but RPBE": {"on_each_member's_sign": {"agree": 2, "disagree": 0, "too_close_to_tell": 1}, "on_each_pair's_order": {"agree": 3, "disagree": 0}}, "all methods": {"on_each_member's_sign": {"agree": 1, "disagree": 2}, "on_each_pair's_order": {"agree": 3, "disagree": 0}}, "HSE06-D3(BJ) against r²SCAN+rVV10": {"on_each_member's_sign": {"agree": 3, "disagree": 0}, "on_each_pair's_order": {"agree": 3, "disagree": 0}, "mean_difference": -0.0467, "mean_absolute_difference_as_percent_of_the_mean_size": 26.9, "mean_absolute_difference_in_changes_between_members_as_percent_of_their_mean_size": 11.8}, "rev-vdW-DF2 against r²SCAN+rVV10": {"on_each_member's_sign": {"agree": 2, "disagree": 0, "too_close_to_tell": 1}, "on_each_pair's_order": {"agree": 3, "disagree": 0}, "mean_difference": 0.17, "mean_absolute_difference_as_percent_of_the_mean_size": 98.1, "mean_absolute_difference_in_changes_between_members_as_percent_of_their_mean_size": 11.8}, "RPBE against r²SCAN+rVV10": {"on_each_member's_sign": {"agree": 1, "disagree": 2}, "on_each_pair's_order": {"agree": 3, "disagree": 0}, "mean_difference": 0.647, "mean_absolute_difference_as_percent_of_the_mean_size": 373.1, "mean_absolute_difference_in_changes_between_members_as_percent_of_their_mean_size": 20.6}}}, {"quantity": "the adsorption energy, in eV", "methods_and_checks": ["Plane-wave PAW DFT on slabs in the DFT code, with no zero-point terms. A learned potential proposed the structures, r²SCAN+rVV10 converged them, and any other method is a single point on those. This sort of step missed our check against measurements. Against 3 measured activation energies of hydrides' and HCl's sticking on Si(001) and Ge(001), with zero-point terms added and the lowest of our mechanisms for each, r²SCAN+rVV10 was off by 0.33 eV on average (98% of their mean size), and too low in each. On the same structures the error was 0.26 eV (77%) in HSE06-D3(BJ), 0.21 eV (62%) in rev-vdW-DF2, 0.19 eV (57%) in RPBE. An apparent activation energy of sticking is only a rough measure of the saddle's energy from the gas. RPBE has no dispersion term, so can put a state that dispersion binds, as it does a large adsorbed molecule, far too high. The methods' agreement is therefore also counted without it."], "members": [{"member": "at the two atoms of one dimer (bare Ge and bare Ge)", "r²SCAN+rVV10": -0.55, "HSE06-D3(BJ)": -0.67, "rev-vdW-DF2": -0.48, "RPBE": 0.13}, {"member": "at the two atoms of one dimer (bare Si and bare Ge)", "r²SCAN+rVV10": -0.66, "HSE06-D3(BJ)": -0.78, "rev-vdW-DF2": -0.57, "RPBE": 0.07}, {"member": "at the two atoms of one dimer (bare Si and bare Si)", "r²SCAN+rVV10": -0.67, "HSE06-D3(BJ)": -0.79, "rev-vdW-DF2": -0.58, "RPBE": 0.07}], "agreement": {"margin": 0.03, "all methods but RPBE": {"on_each_member's_sign": {"agree": 3, "disagree": 0}, "on_each_pair's_order": {"agree": 2, "disagree": 0, "too_close_to_tell": 1}}, "all methods": {"on_each_member's_sign": {"agree": 0, "disagree": 3}, "on_each_pair's_order": {"agree": 2, "disagree": 0, "too_close_to_tell": 1}}, "HSE06-D3(BJ) against r²SCAN+rVV10": {"on_each_member's_sign": {"agree": 3, "disagree": 0}, "on_each_pair's_order": {"agree": 2, "disagree": 0, "too_close_to_tell": 1}, "mean_difference": -0.12, "mean_absolute_difference_as_percent_of_the_mean_size": 19.1, "mean_absolute_difference_in_changes_between_members_as_percent_of_their_mean_size": 0.0}, "rev-vdW-DF2 against r²SCAN+rVV10": {"on_each_member's_sign": {"agree": 3, "disagree": 0}, "on_each_pair's_order": {"agree": 2, "disagree": 0, "too_close_to_tell": 1}, "mean_difference": 0.0833, "mean_absolute_difference_as_percent_of_the_mean_size": 13.3, "mean_absolute_difference_in_changes_between_members_as_percent_of_their_mean_size": 16.7}, "RPBE against r²SCAN+rVV10": {"on_each_member's_sign": {"agree": 0, "disagree": 3}, "on_each_pair's_order": {"agree": 2, "disagree": 0, "too_close_to_tell": 1}, "mean_difference": 0.717, "mean_absolute_difference_as_percent_of_the_mean_size": 114.4, "mean_absolute_difference_in_changes_between_members_as_percent_of_their_mean_size": 50.0}}}, {"quantity": "the reaction energy, in eV", "methods_and_checks": ["Plane-wave PAW DFT on slabs in the DFT code, with no zero-point terms. A learned potential proposed the structures, r²SCAN+rVV10 converged them, and any other method is a single point on those. This sort of step missed our check against measurements. Against 3 measured activation energies of hydrides' and HCl's sticking on Si(001) and Ge(001), with zero-point terms added and the lowest of our mechanisms for each, r²SCAN+rVV10 was off by 0.33 eV on average (98% of their mean size), and too low in each. On the same structures the error was 0.26 eV (77%) in HSE06-D3(BJ), 0.21 eV (62%) in rev-vdW-DF2, 0.19 eV (57%) in RPBE. An apparent activation energy of sticking is only a rough measure of the saddle's energy from the gas. RPBE has no dispersion term, so can put a state that dispersion binds, as it does a large adsorbed molecule, far too high. The methods' agreement is therefore also counted without it."], "members": [{"member": "at the two atoms of one dimer (bare Ge and bare Ge)", "r²SCAN+rVV10": -1.68, "HSE06-D3(BJ)": -1.77, "rev-vdW-DF2": -1.35, "RPBE": -0.85}, {"member": "at the two atoms of one dimer (bare Si and bare Ge)", "r²SCAN+rVV10": -1.99, "HSE06-D3(BJ)": -2.08, "rev-vdW-DF2": -1.7, "RPBE": -1.2}, {"member": "at the two atoms of one dimer (bare Si and bare Si)", "r²SCAN+rVV10": -2.28, "HSE06-D3(BJ)": -2.36, "rev-vdW-DF2": -2.05, "RPBE": -1.57}], "agreement": {"margin": 0.03, "all methods but RPBE": {"on_each_member's_sign": {"agree": 3, "disagree": 0}, "on_each_pair's_order": {"agree": 3, "disagree": 0}}, "all methods": {"on_each_member's_sign": {"agree": 3, "disagree": 0}, "on_each_pair's_order": {"agree": 3, "disagree": 0}}, "HSE06-D3(BJ) against r²SCAN+rVV10": {"on_each_member's_sign": {"agree": 3, "disagree": 0}, "on_each_pair's_order": {"agree": 3, "disagree": 0}, "mean_difference": -0.0867, "mean_absolute_difference_as_percent_of_the_mean_size": 4.4, "mean_absolute_difference_in_changes_between_members_as_percent_of_their_mean_size": 1.7}, "rev-vdW-DF2 against r²SCAN+rVV10": {"on_each_member's_sign": {"agree": 3, "disagree": 0}, "on_each_pair's_order": {"agree": 3, "disagree": 0}, "mean_difference": 0.283, "mean_absolute_difference_as_percent_of_the_mean_size": 14.3, "mean_absolute_difference_in_changes_between_members_as_percent_of_their_mean_size": 16.7}, "RPBE against r²SCAN+rVV10": {"on_each_member's_sign": {"agree": 3, "disagree": 0}, "on_each_pair's_order": {"agree": 3, "disagree": 0}, "mean_difference": 0.777, "mean_absolute_difference_as_percent_of_the_mean_size": 39.2, "mean_absolute_difference_in_changes_between_members_as_percent_of_their_mean_size": 20.0}}}]}